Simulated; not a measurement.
{"formula": "C16H18OS", "space_group": "P-1", "property": "effective masses", "method": {"name": "r²SCAN+rVV10 without spin–orbit coupling or phonons, as the bare bands' conductivity masses, averaged over each edge's carriers at 300 K", "program": "The DFT code and BoltzTraP2 26.3.1"}, "notes": ["A carrier's mass is the harmonic mean over directions.", "The distance to the next band is the least at one k-point, among the states within 0.1 eV of the edge.", "A density-of-states mass gives the effective density of states at 300 K, and can lie under the conductivity mass where a band isn't parabolic.", "Values are capped at 50 mₑ. A heavier mass is only rough, and the interpolation's noise can make it far too light.", "Coordinates of k are in the reciprocal axes of the conventional cell.", "The remaining notes are on the crystal's structure and ground state.", "In a crystal of molecules, the gap in r²SCAN+rVV10 was typically 35 to 45% narrower than by G₀W₀ in our tests."], "caution": "Some of these results are doubtful; see the notes after them.", "structure": {"cell": {"a": 5.457, "b": 8.905, "c": 13.469, "alpha": 84.11, "beta": 86.36, "gamma": 84.4}, "sites": [["C", "2i", 0.0248, 0.1235, 0.3655], ["C", "2i", 0.0307, 0.0136, 0.8064], ["C", "2i", 0.1589, 0.0805, 0.1951], ["C", "2i", 0.1642, 0.9699, 0.6373], ["C", "2i", 0.1855, 0.1485, 0.2823], ["C", "2i", 0.1914, 0.0391, 0.7235], ["C", "2i", 0.2237, 0.2516, 0.0389], ["C", "2i", 0.2332, 0.4614, 0.6341], ["C", "2i", 0.2463, 0.4594, 0.8805], ["C", "2i", 0.26, 0.3807, 0.5506], ["C", "2i", 0.3235, 0.11, 0.1027], ["C", "2i", 0.3424, 0.7294, 0.3986], ["C", "2i", 0.369, 0.6477, 0.3153], ["C", "2i", 0.3883, 0.5372, 0.7918], ["C", "2i", 0.4192, 0.4496, 0.7015], ["C", "2i", 0.473, 0.2859, 0.5336], ["H", "2i", 0.0483, 0.1758, 0.4331], ["H", "2i", 0.0501, 0.0688, 0.8733], ["H", "2i", 0.0358, 0.2431, 0.0171], ["H", "2i", 0.0638, 0.4327, 0.862], ["H", "2i", 0.0673, 0.5363, 0.647], ["H", "2i", 0.1149, 0.3928, 0.4983], ["H", "2i", 0.1768, 0.8048, 0.4097], ["H", "2i", 0.226, 0.3539, 0.0772], ["H", "2i", 0.2308, 0.5289, 0.9434], ["H", "2i", 0.2242, 0.6605, 0.2626], ["H", "2i", 0.2874, 0.9915, 0.5721], ["H", "2i", 0.3347, 0.2198, 0.2853], ["H", "2i", 0.3368, 0.1132, 0.7258], ["H", "2i", 0.2898, 0.6489, 0.7733], ["H", "2i", 0.3323, 0.0123, 0.0591], ["H", "2i", 0.4306, 0.444, 0.184], ["H", "2i", 0.511, 0.1233, 0.1224], ["H", "2i", 0.4955, 0.2253, 0.4673], ["O", "2i", 0.3382, 0.6882, 0.0509], ["S", "2i", 0.4091, 0.2789, 0.923]], "relaxed_in": "r²SCAN+rVV10", "starting_structure": "a measured one from the Crystallography Open Database"}, "values": {"electron_mass_mₑ": 2.4, "electron_masses_by_direction_mₑ": {"at 16° from a": 1.1, "at 5° from [1−11]": 2.9, "at 26° from b": 34}, "electron_density_of_states_mass_mₑ": 3.6, "effective_density_of_conduction_states_at_300_K_per_cm3": 1.7e+20, "conduction_bottom_at": "zone-boundary point k = (0, 0.5, 0.5)", "distance_to_the_next_conduction_band_eV": 0.0, "hole_mass_mₑ": 15, "hole_masses_by_direction_mₑ": {"at 4° from the normal to the bc plane": 7.8, "at 2° from b": 15, "normal to the ab plane": "over 50"}, "hole_density_of_states_mass_mₑ": 7.6, "effective_density_of_valence_states_at_300_K_per_cm3": 5.2e+20, "valence_top_at": "zone-boundary point k = (0, 0, 0.5)", "distance_to_the_next_valence_band_eV": 0.29}, "ground_state": {"method": "r²SCAN+rVV10", "program": "dft", "energy_above_hull_meV_per_atom": 144, "magnetic_order": "none"}, "notes_on_the_results": {"notes": ["Holes, whose edge lies at the zone-boundary point k = (0, 0, 0.5): 7.81 mₑ at 4° from the normal to the bc plane, 14.6 at 2° from b and 2200 normal to the ab plane, with a harmonic mean of 15.2. Their density-of-states mass, with all bands and valleys, is 7.57 mₑ. At the edge's own wavevector, the next band lies 0.47 eV lower. Among the states within 0.1 eV of the edge, that vertical distance falls to about 0.29 eV."], "on_the_method": {"known_error": "We have no test on crystals of molecules or on bands as narrow as its holes', whose masses depend strongly on the functional, and whose real carriers often hop as small polarons."}}, "run_times": {"this_property": ["r²SCAN+rVV10 single point with band energies, 5 runs (72 atoms, 18 k-points): from 32 s (bands at 50 k-points) to 68 s (bands at 320 k-points) on 16 vCPUs (Intel Xeon), summing to 4.8 min.", "BoltzTraP2, band interpolation and Boltzmann transport (72 atoms, 8 bands, 571 irreducible k-points): 6 s on 4 vCPUs (AMD EPYC).", "Together these used 77 vCPU-minutes."]}}